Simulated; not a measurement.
{"step": "CH2CHC(O)CHCHCCH* → CHCHC(O)CHCHCCH* + H*", "face": "Mo(110)", "about": "Part of a network of reactions for the thermal atomic layer deposition of Mo on itself. The slab was cut from the crystal at rev-vdW-DF2's lattice (a = 3.149 Å), and is 6.7 Å thick, with its lowest 50% of atoms held. In rev-vdW-DF2's tests of this slab with Cl, CO and an adatom, a finer k-mesh than the energies' moved an energy of adsorption by up to 0.03 eV (1.5%), a wider cell (where the site was the same) by 0.02 eV (0.8%), and more held layers by 0.02 eV (0.9%), where the percentages are of those energies' mean size. ", "method": "Plane-wave PAW DFT in our DFT code. rev-vdW-DF2 made the structures and vibrations, from starts that learned potentials proposed, and r²SCAN+rVV10, optB88-vdW and RPBE are single points on those structures. optB88-vdW is close kin to rev-vdW-DF2, so their agreement shows little, and RPBE has no dispersion, so it binds large fragments too weakly. A star marks what is adsorbed. Each fragment is alone in its cell on a clean face, where a film that grows is crowded and rough. Energies are electronic, with no zero-point energy unless they say so. The slab is Mo64, with its lowest 32 atoms held, in a cell of 1.12 nm² by 22.5 Å, with a dipole correction. Its k-mesh is 2×2 shifted for structures and 3×3 for energies, which are extrapolated from a Gaussian smearing of 0.2 eV. Each energy had a search for lower electronic states. rev-vdW-DF2's also tested for a magnet, and the other methods have spin only where it found one. Wavenumbers are with the slab held still, so by the reduced mass the stretch of a bond to one of its atoms is too low, by up to about half where that atom is much the lighter. Reactants and products are each at their lowest found, and apart, from runs that aren't among those timed here. Free molecules and solids were relaxed in rev-vdW-DF2 too, in cells and meshes of their own, and each method has one cutoff for them and the slab. Atoms count as bonded within 1.22 times the sum of their covalent radii plus 0.1 Å, and hollows of different stacking aren't told apart.", "search": "The learned potential PET-MAD began 18 scans and 40 guesses with the bonds half made, and refined the lowest, which it also tried at 24 other places. Another learned potential climbed from 32 copies of the lowest tops. DFT tried 4 of the lowest paths, and a lower one may exist. Moves between sites and conformers are taken to be faster than the step. One calculator jumped between all these structures, which is the likely cause of any warning on its trajectory's energy.", "known_errors": ["Against 15 barriers of small molecules on Ru, Rh, Ir and NiAl, derived from measurements (three are those of functionals that match molecular beams, one of them RPBE), the mean absolute error was 0.41 eV (46% of the mean size) in rev-vdW-DF2, 0.50 (55%) in r²SCAN+rVV10, 0.35 (39%) in optB88-vdW and 0.16 (18%) in RPBE. On average rev-vdW-DF2 put the 7 from the gas 0.56 eV (77%) too low, the 5 splittings on the surface 0.29 eV (31%) too low and the 3 recombinations 0.28 eV (22%) too high. In rev-vdW-DF2, 29 differences between them of over 0.2 eV (0.87 on average) were 58% off, and 86% had the right sign. So rev-vdW-DF2 missed our pass mark (0.2 eV and 25%, with differences under 50% off and 85% right in sign). RPBE met it. Trends between faces are barely tested. No measured case had a halogen, a precursor or a large ligand, or was on Mo or a silicide.", "A random 162 steps were searched again on PET-MAD alone, about three times as hard and from another seed. In rev-vdW-DF2 its top was over 0.1 eV lower (about 14% of a typical barrier) in 24, and that much higher in 11. Only 10 of the lower ones were converged saddles that lead to the products, and those were at most 0.5 eV lower.", "As a test of the program alone, VASP made r²SCAN+rVV10 single points on the same structures for 1099 steps of smaller fragments without spin. Its barriers differed from our DFT code's by a mean 0.004 eV (0.6% of their mean size), and by at most 0.03."], "outcome": "The top is a saddle that was converged on DFT's forces, with a negative curvature along its mode. DFT relaxations from its two sides gave the structures before and after it. Those could stop at 0.05 eV/Å, so either may be a shelf and no true minimum.", "top_above_the_reactants_eV": {"rev-vdW-DF2": 0.56, "r²SCAN+rVV10": 0.6, "optB88-vdW": 0.62, "RPBE": 0.57, "range": "0.06 eV, 10% of their mean size (0.06 eV without RPBE)"}, "top_above_the_free_molecule_eV": {"rev-vdW-DF2": -6.72, "r²SCAN+rVV10": -7.37, "optB88-vdW": -6.32, "RPBE": -4.32, "range": "3.05 eV, 49% of their mean size (1.05 eV without RPBE)", "signs": "agree"}, "reaction_energy_eV": {"rev-vdW-DF2": -0.63, "r²SCAN+rVV10": -0.67, "optB88-vdW": -0.57, "RPBE": -0.57, "range": "0.10 eV, 16% of their mean size (0.10 eV without RPBE)", "signs": "agree"}, "rates": {"about": "By transition-state theory, at kT/h over the highest in free energy of the top and the two sides, with no tunnelling, diffusion or count of equivalent paths. Where two fragments meet, a constant is per site, and is to be multiplied by both coverages. The adsorbate's atoms vibrate harmonically on a rigid slab, with imaginary modes and those under 50 cm⁻¹ raised to that, which understates the entropy of what is loosely bound.", "°C": [200, 300, 400], "forward": {"rev-vdW-DF2_zero_point_change_to_the_top_eV": -0.12, "rev-vdW-DF2_prefactor_over_the_top_at_300_°C_per_s": "3.9e+12", "log10_rate_constant_per_s": {"rev-vdW-DF2": [7.9, 8.7, 9.3], "r²SCAN+rVV10": [7.4, 8.3, 9.0], "optB88-vdW": [7.2, 8.2, 8.9], "RPBE": [7.7, 8.6, 9.2], "range": [0.7, 0.5, 0.4], "range_without_RPBE": [0.7, 0.5, 0.4]}}, "backward": {"rev-vdW-DF2_zero_point_change_to_the_top_eV": 0.0, "rev-vdW-DF2_prefactor_over_the_top_at_300_°C_per_s": "1.2e+13", "log10_rate_constant_per_s": {"rev-vdW-DF2": [0.3, 2.6, 4.2], "r²SCAN+rVV10": [-0.6, 1.9, 3.6], "optB88-vdW": [0.4, 2.6, 4.2], "RPBE": [0.9, 3.0, 4.5], "range": [1.5, 1.1, 0.9], "range_without_RPBE": [1.0, 0.7, 0.6]}}, "from_the_gas": {"about": "Of an ideal gas that is trapped at every collision, and then either leaves or takes this step, on 15 sites a nm².", "collisions_per_site_and_s_at_10_Pa": [7800.0, 7100.0, 6600.0], "log10_chance_per_collision": {"rev-vdW-DF2": [0.0, 0.0, 0.0], "r²SCAN+rVV10": [0.0, 0.0, 0.0], "optB88-vdW": [0.0, 0.0, 0.0], "RPBE": [0.0, 0.0, 0.0], "range": [0.0, 0.0, 0.0], "range_without_RPBE": [0.0, 0.0, 0.0]}}}, "in_rev-vdW-DF2": {"apart": {"CH2CHC(O)CHCHCCH*": "C to 3 Mo (×2); C to 2 Mo (×3); C to 1 Mo (×2); O to 2 Mo", "CHCHC(O)CHCHCCH*": "C to 3 Mo (×3); C to 1 Mo (×2); C to 2 Mo (×2); O to 2 Mo", "H*": "H to 3 Mo"}, "along_the_path": {"before": {"eV_against_the_top_on_the_structures_mesh": -0.44, "parting_C12–H14_Å": 1.1, "bonded": "C to 3 Mo (×2); C to 1 Mo (×4); O to 2 Mo; C to 2 Mo"}, "top": {"eV_against_the_top_on_the_structures_mesh": 0.0, "parting_C12–H14_Å": 1.5, "bonded": "C to 3 Mo (×3); C to 1 Mo (×4); O to 2 Mo; H to 1 Mo (×2)"}, "after": {"eV_against_the_top_on_the_structures_mesh": -0.88, "parting_C12–H14_Å": 2.88, "bonded": "C to 3 Mo (×3); C to 1 Mo (×4); O to 2 Mo; H to 1 Mo; H to 3 Mo"}}, "at_the_top": {"bonds_to_the_slab_Å": {"C1–Mo(s)": [2.23, 2.23, 2.3], "C3–Mo(s)": [2.16, 2.3, 2.3], "C4–Mo(s)": [2.35], "C6–Mo(s)": [2.4], "C8–Mo(s)": [2.53], "O9–Mo(s)": [2.1, 2.29], "C10–Mo(s)": [2.26], "C12–Mo(s)": [2.25, 2.27, 2.31], "H13–Mo(s)": [2.16], "H14–Mo(s)": [1.85]}, "own_bonds_Å": {"C1–C3": 1.45, "C3–C4": 1.44, "C4–C6": 1.42, "C6–C8": 1.45, "C8–O9": 1.39, "C8–C10": 1.42, "C10–C12": 1.45}, "bader_charge_e": -2.66, "bader_charges_e": {"C1": -0.62, "C3": -0.56, "C4": -0.1, "C6": -0.13, "C8": 0.4, "O9": -1.08, "C10": -0.13, "C12": -0.52}, "work_function_eV": {"clean": 4.84, "with_it": 4.17}, "d_band_centre_of_the_bonded_atoms_when_clean_eV": -0.21, "largest_move_of_a_slab_atom_Å": 0.25, "wavenumbers_cm-1": "1048i 157 177 230 285 294 322 339 374 390 395 448 466 485 506 548 572 655 703 724 728 777 804 844 884 915 1004 1033 1101 1131 1154 1218 1249 1360 1393 1429 1524 2648 2963 3023 3056 3066", "structure_Å": "C1 0.00 0.00 1.55; H2 0.03 -0.51 2.53; C3 -0.04 1.45 1.53; C4 0.46 2.48 2.41; H5 1.36 2.26 2.98; C6 -0.01 3.82 2.44; H7 0.64 4.56 2.92; C8 -1.33 4.30 2.09; O9 -1.47 5.64 1.80; C10 -2.54 3.58 2.27; H11 -2.59 2.72 2.93; C12 -3.71 4.11 1.59; H13 -4.67 3.70 2.04; H14 -4.22 5.51 1.69; Mo(s) -1.47 0.75 0.06; Mo(s) -0.37 -1.76 0.11; Mo(s) 1.51 0.63 0.03; Mo(s) 0.51 3.22 0.17; Mo(s) -2.35 3.22 0.04; Mo(s) -3.13 5.89 0.25; Mo(s) -0.37 5.81 0.02; Mo(s) -5.05 3.27 -0.04"}}, "notes": ["No barrier was sought between the gas and its adsorbed state."], "run_times": ["a search for a fragment's poses with the learned potential PET-MAD (78 atoms): 403 s on 16 vCPUs (Intel Xeon).", "a search for a step's saddles with the learned potential PET-MAD (78 atoms): 585 s on 16 vCPUs (AMD EPYC).", "rev-vdW-DF2 search for a saddle and its ends in our DFT code, with the learned potential PET-MAD choosing the steps, 2 runs (78 atoms): 872 to 2,577 s each on 16 vCPUs (AMD EPYC, Intel Xeon).", "rev-vdW-DF2 relaxation of a slab in our DFT code (64 atoms): 29 s on 16 vCPUs (AMD EPYC).", "rev-vdW-DF2 single point on a slab in our DFT code, with a search for lower electronic states, 3 runs (64 to 78 atoms): 19 to 319 s each on 16 vCPUs (AMD EPYC).", "r²SCAN+rVV10 single point on a slab in our DFT code, with a search for lower electronic states, 2 runs (64 to 78 atoms): 123 to 248 s each on 16 vCPUs (AMD EPYC, Intel Xeon).", "optB88-vdW single point on a slab in our DFT code, with a search for lower electronic states, 2 runs (64 to 78 atoms): 37 to 58 s each on 16 vCPUs (AMD EPYC).", "RPBE single point on a slab in our DFT code, with a search for lower electronic states, 2 runs (64 to 78 atoms): 32 to 152 s each on 16 vCPUs (AMD EPYC, Intel Xeon).", "searches for saddles and their ends with a learned potential, and not DFT (78 atoms): 16 s on one shared H100.", "rev-vdW-DF2 force constants of an adsorbate by finite differences in our DFT code, 3 runs (78 atoms): 494 to 938 s each on 16 vCPUs (AMD EPYC, Intel Xeon)."]}